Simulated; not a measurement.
{"material": "amorphous In₇₉Zn₁₄Ga₇ oxide", "family": "amorphous oxide semiconductors", "design": {"base": "In", "second": "Zn", "second_percent": 14, "third": "Ga", "third_percent": 7, "fourth": null, "fourth_percent": 0}, "nominal_atomic_percent": {"Ga": 2.88, "In": 32.51, "O": 58.85, "Zn": 5.76}, "method": "The learned potential PET-MAD-S 1.6 cooled 6 melts of about 102 atoms (starting temperature 3200 to 3400 K) at 71 to 220 K/ps, with its pressure corrected to DFT's, to 45% of their starting temperature, and then to 300 K in a few ps. r²SCAN+rVV10 then relaxed each glass's atoms and volume at 0 K. Springs kept the hot anions from pairing. So fast a quench leaves more disorder than a real glass has, and the composition may really crystallise or unmix. VASP then calculated the cells in r²SCAN+rVV10 at one k-point, without spin. A cell counts as relaxed if no force is over 0.15 eV/Å. A learned potential proposes how the ions follow a strain or a field, and directions in which it slides are pinned. That can leave one cell's modulus a fifth too high. The moduli are Voigt's averages, an upper bound. Neighbours are counted within 1.32 times the cation's usual distance to its three nearest anions, and their means are over the cations. The mean bond length averages each kind of bond's median. The formation energy is from the elements' crystals and molecules, whose runs had their own cutoff and k-meshes, with no correction. The electrons' responses are plain r²SCAN's. ε∞ is from our DFT code, by perturbation theory on a 3×3×3 mesh, with the cells as VASP had relaxed them. The ions' part of κ is VASP's, with Born charges from a finite field at one k-point. The spectrum is VASP's, of independent electrons on a 3×3×3 mesh, with the empty bands raised by HSE06's shift. Tauc's line is fitted where α is 30,000 to 200,000 per cm, and no gap is given where it ends well below the cells' lowest transitions. The index is at 633 nm, from our DFT code's ε∞, with that spectrum's dispersion.", "check_against_measurements": {"summary": "Against measurements on dense films and bulk glasses of oxides and oxynitrides, this method's mean error, and its root-mean-square error in a change, were: density 1% low and 5% (45 cases); Young's modulus 18% low and 21% (29 cases); index 1% high and 3% (34 cases); dielectric constant κ 3% low and 37% (76 cases); Tauc gap 13% low and 23% (31 cases, and 1 with no value). Over amorphous materials of all sorts, they were 1% high and 2% for 50 bond lengths, and 1% high and 13% for 53 coordination numbers. No formation energy or thermal conductivity was compared. Those cases had ε∞ from VASP's finite field at one k-point, so the index and κ with our DFT code's ε∞ haven't been compared with measurements.", "properties": {"density": {"bar": "met", "least_change_taken_as_resolved": "12%"}, "Young's modulus": {"bar": "missed, with an error in a change of 21% (23% among films), against a bar of 11% and 64% for predicting no change", "least_change_taken_as_resolved": "26%"}, "refractive index": {"bar": "missed, with an error in a change of 4.1% among films, against a bar of 3.5% and 19% for predicting no change", "least_change_taken_as_resolved": "7%"}, "dielectric constant κ": {"bar": "missed, with an error in a change of 37% (45% among films), against a bar of 15% and 90% for predicting no change", "least_change_taken_as_resolved": "57%"}, "mean bond length": {"bar": "missed, with an error in a change of 2.7% among films, against a bar of 2% and 22% for predicting no change", "least_change_taken_as_resolved": "4%"}, "mean coordination number": {"bar": "missed, with an error in a change of 13% (15% among films), against a bar of 10% and 69% for predicting no change", "least_change_taken_as_resolved": "17%"}}}, "density_g_per_cm3": {"mean": 6.66, "standard_error": 0.035, "cells": 6}, "youngs_modulus_gpa": {"mean": 106.104, "standard_error": 2.833, "cells": 6}, "refractive_index": {"mean": 2.199, "standard_error": 0.008, "cells": 4}, "static_dielectric_constant": {"mean": 15.211, "standard_error": 0.634, "cells": 4}, "mean_coordination": {"mean": 5.382, "standard_error": 0.026, "cells": 6}, "mean_bond_length_angstrom": {"mean": 2.13, "standard_error": 0.003, "cells": 6}, "formation_energy_ev_per_atom": {"mean": -1.767, "standard_error": 0.003, "cells": 6}, "reuss_lower_bound_on_youngs_modulus_gpa": 91.478, "neighbours": {"Ga": {"O": {"number": 4.5, "median_distance_angstrom": 1.885}}, "In": {"O": {"number": 5.626, "median_distance_angstrom": 2.163}}, "O": {"Ga": {"number": 0.226, "median_distance_angstrom": 1.885}, "In": {"number": 3.103, "median_distance_angstrom": 2.163}, "Zn": {"number": 0.435, "median_distance_angstrom": 2.018}}, "Zn": {"O": {"number": 4.457, "median_distance_angstrom": 2.018}}}, "notes_on_the_results": {"remarks": ["2 of the 6 melts showed Bragg peaks at first, and ended amorphous only when cooled again, faster.", "HSE06's highest filled and lowest empty levels at Γ, which may be a defect's, lie 1.94, 2.24, 2.17, 1.83 eV apart in the cells. It puts the six levels on each side of the gap 1.11 eV further apart, on average, than r²SCAN does.", "No Tauc gap is given, since the fitted line ends below the cells' lowest transitions.", "The cells' own indices are 2.213, 2.192, 2.180, 2.210, and those cells' mean density is 6.648 g/cm³."]}, "run_times": ["r²SCAN response to a field in our DFT code, 4 runs (100 to 102 atoms): 28 to 34 s each on one H100."]}